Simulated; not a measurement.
{"formula": "TmPt2", "space_group": "Fd-3m", "property": "relaxed structure and ground state", "method": {"name": "revPBE", "program": "our DFT code", "in_general": "The crystal is relaxed with density functional theory in our DFT code, a plane-wave PAW code, using revPBE, a GGA functional, with spin. DFT starts from a learned potential's guess (PET-MAD or PET-OMat) where that lies near the starting structure, and from the starting structure too where the guess goes far. A few collinear magnetic orders are tried wherever a moment survives, and the relaxation keeps the starting symmetry unless such an order lowers it. All this is at 0 K, for perfectly ordered crystals, without zero-point energy, spin–orbit coupling, a Hubbard U or long-range dispersion forces.", "caveats": ["Holding 4f in the core can leave false steps in formation energy against La and Lu, which keep it in the valence. We haven't measured them in revPBE. A frozen 4f shell overstates the lanthanides' contraction. In our r²SCAN tests against measured cells, insulators' volumes were typically 2% too large with Pr or Nd and 1 to 2% too small with Dy to Tm, against 0.5% too large with Y, La or Lu.", "Our PAW files hold the 4f electrons of Tm in the core, as those of a trivalent ion, so its 4f moments and levels are left out unless a method treats that shell by name."]}, "notes": ["Tm is calculated as trivalent, with its 4f electrons held in the core, so their moment and levels are left out. Its PAW file is pslibrary's, regenerated by Quantum ESPRESSO 7.5's atomic code with an added f projector that was set by agreement with VASP.", "Holding 4f in the core can leave false steps in formation energy against La and Lu, which keep it in the valence. We haven't measured them in revPBE. A frozen 4f shell overstates the lanthanides' contraction. In our r²SCAN tests against measured cells, insulators' volumes were typically 2% too large with Pr or Nd and 1 to 2% too small with Dy to Tm, against 0.5% too large with Y, La or Lu."], "values": {"volume_Å3_per_atom": 18.89, "density_g_per_cm3": 16.39, "formation_energy_eV_per_atom": -1.094, "band_gap_eV": 0.0, "magnetic_order_without_4f_moments": "none"}, "structure": {"origin_choice": 2, "cell": {"a": 7.682}, "sites": [["Tm", "8a", 0.125, 0.125, 0.125], ["Pt", "16d", 0.5, 0.5, 0.5]], "relaxed_in": "revPBE", "starting_structure": "a measured one from the Crystallography Open Database", "before_relaxation": {"space_group": "Fd-3m", "origin_choice": 2, "cell": {"a": 7.556}, "sites": [["Tm", "8a", 0.125, 0.125, 0.125], ["Pt", "16d", 0.5, 0.5, 0.5]]}}, "measured": ["Measured at an unlisted temperature: a = 7.556 Å (Moriarty et al., Acta Crystallographica 21, 840, 1966; COD 2310232). The relaxed volume is 5.1% larger."], "notes_on_the_results": {"notes": ["Relaxed TmPt₂: space group Fd-3m, 6 atoms in the primitive cell, 18.89 Å³ per atom, 16.39 g/cm³", "Neighbours: Tm has 12 Pt at 3.18 Å and 4 Tm at 3.33 Å. Pt has 6 Pt at 2.72 Å and 6 Tm at 3.18 Å [icosahedron].", "Formation energy: −1.094 eV per atom, from hcp Tm (space group P6_3/mmc) and fcc Pt (space group Fm-3m).", "Magnetism: no moments. No lower state came from starting with parallel or opposed spins. Tm's 4f moment is left out, since its 4f electrons are held in the core.", "Band gap (revPBE): none, so it is a metal. The density of states at the Fermi level, averaged over about 0.1 eV, is 0.65 per eV per atom."]}, "run_times": {"this_calculation": ["Our DFT code, revPBE single point, 12 runs: from 4 s (6 atoms, 7×7×7 k-mesh, light settings) to 67 s (12 atoms, 216 k-points, spin-polarised, light settings) on 4 vCPUs (Intel Xeon), summing to 4.0 min.", "Our DFT code, revPBE relaxation (6 atoms, 7×7×7 k-mesh, 7 steps): 22 s on 4 vCPUs (Intel Xeon).", "Our DFT code, revPBE single point with band energies (6 atoms, 7×7×7 k-mesh, bands at 72 k-points): 6 s on 4 vCPUs (Intel Xeon).", "Together these used 18 vCPU-minutes."]}}